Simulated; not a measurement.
{"formula": "Pd9AgAl2", "space_group": "P4/mmm", "property": "Bader charges", "method": {"name": "r²SCAN, with Bader's analysis of the density", "program": "our DFT code", "known_error": "In our tests on over 100 crystals, our DFT code's and VASP's mean charges of an element differed by 0.01 e in the median, and by about 0.3 e at most, in perchlorates, where our DFT code's match a calculation with all the electrons."}, "notes": ["Sites are numbered by element in the order of the structure's list, and are given only where an element's atoms differ by 0.05 e or more.", "A Bader charge is not an oxidation state: in a salt it's usually smaller, and in an alloy it also counts how the atoms share the space.", "Our own script averages the atoms' charges, and gives any maximum of the density on a bond between two like atoms of a non-metal or metalloid to those atoms.", "Electrons between the atoms, as in an electride, count as an atom's unless the density has a maximum there."], "values": {"mean_charges_e": {"Pd": -0.42, "Ag": 0.16, "Al": 1.79}, "charges_of_unlike_sites_e": {"Pd1": -0.12, "Pd2": -0.6, "Pd3": -0.46, "Pd4": -0.37}, "mean_basin_volumes_Å3": {"Pd": 16.5, "Ag": 15.0, "Al": 7.0}}, "structure": {"cell": {"a": 3.936, "c": 11.482}, "sites": [["Pd", "1a", 0, 0, 0], ["Pd", "2e", 0, 0.5, 0.5], ["Pd", "2g", 0, 0, 0.3372], ["Pd", "4i", 0, 0.5, 0.1755], ["Ag", "1c", 0.5, 0.5, 0], ["Al", "2h", 0.5, 0.5, 0.3348]], "relaxed_in": "r²SCAN", "starting_structure": "a calculated one from the Alexandria database"}, "ground_state": {"method": "r²SCAN", "program": "our DFT code", "energy_above_hull_meV_per_atom": 47, "magnetic_order": "none"}, "run_times": {"this_property": ["Our DFT code, r²SCAN single point with Bader charges (12 atoms, 486 k-points): 41 s on 4 vCPUs (Intel Xeon)."]}}